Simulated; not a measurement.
{"formula": "C30H24O4P2", "space_group": "P-1", "property": "refractive index and optical absorption", "method": {"name": "r²SCAN+rVV10 by independent particles, moved to HSE06's gap, without excitons, local fields, phonons or spin–orbit coupling", "program": "dft", "known_error": "In our tests on three crystals of molecules or rare-gas atoms the refractive index was 6 to 9% too high, partly because their relaxed cells are denser than the measured ones."}, "notes": ["Local fields, which are strong in a molecule or a molecular ion, would lower the index most along its bonds, and can halve the birefringence, though they hardly changed a carbonate's.", "The onsets rest on HSE06's gap, which is too narrow in such crystals, and leave out excitons, which lower a real edge and so take back much of that error, or reverse it. In our two tests, that gap lay 0.3 and 0.4 eV above the measured edge of absorption.", "Coordinates of k are in the reciprocal axes of the conventional cell.", "The remaining notes are on the crystal's structure and ground state.", "In a crystal of molecules, the gap in r²SCAN+rVV10 was typically 35 to 45% narrower than by G₀W₀ in our tests."], "structure": {"cell": {"a": 7.357, "b": 8.512, "c": 9.647, "alpha": 90.73, "beta": 92.87, "gamma": 96.63}, "sites": [["C", "2i", 0.009, 0.3261, 0.3633], ["C", "2i", 0.0231, 0.1952, 0.5831], ["C", "2i", 0.0639, 0.7882, 0.5462], ["C", "2i", 0.0804, 0.3748, 0.9491], ["C", "2i", 0.1031, 0.6147, 0.0851], ["C", "2i", 0.1668, 0.4256, 0.403], ["C", "2i", 0.1843, 0.4878, 0.0338], ["C", "2i", 0.1825, 0.2945, 0.6229], ["C", "2i", 0.253, 0.4105, 0.5327], ["C", "2i", 0.3321, 0.9576, 0.8638], ["C", "2i", 0.3925, 0.0829, 0.7793], ["C", "2i", 0.4076, 0.8158, 0.8541], ["C", "2i", 0.3981, 0.0776, 0.3243], ["C", "2i", 0.4591, 0.2023, 0.2401], ["C", "2i", 0.4716, 0.9351, 0.3144], ["H", "2i", 0.0318, 0.8952, 0.347], ["H", "2i", 0.0587, 0.6617, 0.7379], ["H", "2i", 0.188, 0.8646, 0.5776], ["H", "2i", 0.183, 0.7047, 0.1504], ["H", "2i", 0.2234, 0.5149, 0.3331], ["H", "2i", 0.2281, 0.9716, 0.9373], ["H", "2i", 0.3275, 0.4791, 0.0592], ["H", "2i", 0.2945, 0.0926, 0.3981], ["H", "2i", 0.3628, 0.718, 0.9195], ["H", "2i", 0.3743, 0.4888, 0.5664], ["H", "2i", 0.4045, 0.3146, 0.2476], ["H", "2i", 0.4247, 0.8374, 0.3802], ["P", "2i", 0.3095, 0.2723, 0.7835], ["O", "2i", 0.1603, 0.2453, 0.9003], ["O", "2i", 0.4549, 0.4062, 0.8084]], "relaxed_in": "r²SCAN+rVV10", "starting_structure": "a measured one from the Crystallography Open Database"}, "values": {"refractive_index_at_long_wavelengths": 1.77, "electronic_permittivity": 3.15, "refractive_index_at_589_nm": 1.82, "refractive_index_at_589_nm_by_polarisation": {"at 30° from c": 1.78, "at 9° from a": 1.81, "at 30° from b": 1.88}, "birefringence_at_long_wavelengths": 0.09, "birefringence_at_589_nm": 0.1, "abbe_number": 24, "onset_of_direct_absorption_at_1_per_μm_eV": 4.86, "onset_above_band_gap_eV": 0.05, "onset_of_direct_absorption_at_10_per_μm_eV": 5.1, "direct_absorption_at_589_nm_per_μm": 0, "efficiency_of_an_ideal_solar_cell_0.5_μm_thick_by_direct_absorption_percent": 0.0}, "ground_state": {"method": "r²SCAN+rVV10", "program": "dft", "energy_above_hull_meV_per_atom": 178, "magnetic_order": "none"}, "notes_on_the_results": {"notes": ["Every transition is moved up by 0.83 eV, which makes the least direct gap 4.86 eV, as in HSE06. The band gap in HSE06 is 4.80 eV, and without phonons nothing is absorbed between the two.", "The transition across r²SCAN+rVV10's least direct gap, at a point near k = (0.17, −0.5, 0.33), is weak: its Kane energy 2|p|²/m is 0.07 eV, as a mean over polarisations. The first transition at that point whose mean Kane energy is 1 eV or more lies 0.29 eV higher.", "Some polarisation reaches 1 per μm at 4.86 eV, and at 5.12 eV all of them do, a spread of 0.27 eV. The first polarisation lies at 48° from c and the last at 49° from c, 61° apart.", "Up to 12 eV, the mean ε₂, smoothed by 0.1 eV, has a peak of 6.9 at 6.0 eV."]}, "run_times": {"this_property": ["HSE06 single point with band energies (60 atoms, 12 k-points, bands at 7 k-points): 35 s on 32 vCPUs (Intel Xeon).", "r²SCAN+rVV10 single point with independent-particle optics (60 atoms, 36 k-points, 234 bands, k·p interpolation between the k-points): 70 s on 16 vCPUs (Intel Xeon).", "r²SCAN+rVV10 single point with independent-particle optics (60 atoms, 36 k-points, 1 k-point for the optics, 91 empty bands): 32 s on 16 vCPUs (Intel Xeon).", "Together these used 46 vCPU-minutes."]}}